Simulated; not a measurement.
{"film": "Al3Ta", "face": "Al₃Ta(110)", "precursor": "Ta((CH3)3CN)(N(CH3)2)3", "co_reactants": ["AlCl3", "H2"], "about": "A calculated cycle of thermal atomic layer deposition (ALD), in growth on one face of the film itself, so it says nothing of nucleation on another material. Its values are calculated, and use a measurement only where they say so. The precursor and the process may never have been tried, and volatility wasn't calculated. * marks an adsorbed species, (g) a gas and (s) a solid. Formulas show which atoms are joined, and no multiple bonds.", "caveat": "In rev-vdW-DF2's tests of this slab with Cl, CO and an adatom, a finer k-mesh than the energies' moved an energy of adsorption by up to 0.01 eV (0.7%), a wider cell (where the site was the same) by 0.01 eV (0.6%), and more held layers by 0.04 eV (2.3%), where the percentages are of those energies' mean size.", "series": ["Thermal ALD on Al₃Ta(110) with AlCl3 and then H2, in which the metal's precursor changes", "Thermal ALD on Al₃Ta(110) from Ta((CH3)3CN)(N(CH3)2)3, in which the co-reactant changes", "Thermal ALD from Ta((CH3)3CN)(N(CH3)2)3 and AlCl3 and then H2, in which the film or its face changes"], "conditions": "Ta((CH3)3CN)(N(CH3)2)3 at 10 Pa for 2 s, then AlCl3 at 100 Pa for 10 s, then H2 at 100 Pa for 10 s, each followed by 5 s in vacuum. Single AlCl3 units are in equilibrium with larger molecules, which are taken to land as such units with no barrier.", "method": {"slab": "The slab was cut from the crystal at rev-vdW-DF2's lattice (a = 3.846, c = 8.550 Å), and is 8.1 Å thick, with its lowest 57% of atoms held and Al outermost. In rev-vdW-DF2 it had the lowest surface energy of 23 endings of 9 low-index faces that aren't polar, each in its smallest cell, at chemical potentials midway between those of the film's equilibria with its two neighbouring solids.", "dft": "Plane-wave PAW DFT in our DFT code. Each adsorbed fragment and each step was calculated alone on a slab about 11 to 14 Å wide. Learned potentials proposed poses and paths, and rev-vdW-DF2 gave the structures and the adsorbates' harmonic vibrations. r²SCAN+rVV10, optB88-vdW and RPBE are single points on those. optB88-vdW is close kin to rev-vdW-DF2, so their agreement shows little. RPBE has no dispersion, and can leave a molecule unbound on those structures, which acts as a false barrier to its landing, so its kinetics means little for bulky precursors.", "network": "The steps were listed by rule: the loss of each ligand, the scissions of small fragments, chosen transfers of H and of ligands, and the ways to volatile products. A step outside that list may be faster. A metal complex or silane that any of our cycles doses is taken only in the pose in which it lands, even where a step makes it on the face. Some have a form that is lower by 0.2 to about 2 eV, so such a step can be far too slow. A larger ligand breaks down only by the one or two routes that a rough search with the learned potential PET-MAD found easiest, and takes H in one order. That choice matters: for one Ru precursor, adding other cycles' carbon fragments cut the growth 7 to 600 times, and the precursor's own deposition thousands of times. The co-reactant by itself runs on all this cycle's steps, which depend on the precursor's ligands, so its own deposit, and whether growth counts as self-limited, can differ greatly between cycles on one face.", "rates": "Harmonic transition-state theory, on the adsorbates' own modes less a saddle's lowest, with those under 50 cm⁻¹ raised to that, and ideal gases with their full entropy. There's no tunnelling, and equivalent paths count once. Diffusion and a molecule's landing in its adsorbed state are assumed to have no barrier. An atom joins or leaves a solid, with no barrier, as a bare adatom. On a flat face a lone one usually lies well above the solid, so the last ligand may leave more easily at a real step or island. A metal atom can also do so with one of the face's O, as at a kink, and in a further run with one halogen. Either can give etching, which may or may not be real. Where DFT's layers of a compound film's own elements, or of Al or Zn, gather into islands, atoms also pass straight between those and the solids, which can speed etching as well as growth, though a step's values are a lone adatom's. Other atoms first have to leave theirs.", "simulation": "Our own mean-field rate equations, with 15 sites a nm² and nothing fitted to measurements, ran from the clean face for up to 100 cycles. Residues can go on building up for thousands, so even a growth that isn't marked as still changing may later fall, or stop. By-products never return, one with a metal, Si or B but no C or H leaves no faster than its vapour pressure in that functional allows (where it isn't also a reactant, and the calculated solids and 100 Pa of O2 can make it up; RPBE's is often many powers of ten above the others', and can give false etching), and the face keeps its structure. In a cycle, residues stay on top and block the face, and a solid that their chemical potentials favour is only noted. The precursor was also run by itself, on the steps that all its cycles on this face share, and once more with its metal's carbides, nitrides, oxides and phosphides free to grow and one atomic layer of the film within reach. Any carbon of its own can also become graphite, with no barrier, in a third such run, and in no other. In those three its own O, and its N except on a nitride, are crowded as its other fragments are. No other solid has a surface of its own, so the model can miss the growth of an oxide that ends a real window. The cycles ended sooner only where they repeated exactly, or were very slow to integrate. Any others are marked as still changing if their deposit varied by over 5% plus 0.005 atoms a nm² in the last 30, unless they swing. A swing's mean can depend on the time steps. The metal and each calculated compound of the film's two elements can grow, with no barrier to nucleation or to mixing, though a bare metal atom reaches a compound only through its pure solid, and one atomic layer of the earlier film can react in each cycle, or in the whole of a reactant's run by itself. Many windows rest on that depth. Bare foreign adatoms that are under 1e-20 a site name no solid, unless the face also holds islands of them, or bare carbon chains.", "crowding": "A fragment's binding weakens as in DFT's layers of it, or of one with the same two or more atoms other than H, and steeply beyond the densest, which a small cell can make too sharp for a large ligand. Any other, and NH3, is raised by the layer's spreading pressure times its van der Waals footprint, and if it's volatile by at most its binding. Any attraction in DFT's layers is left out, unless single atoms gather into islands. A gas with a calculated vapour pressure counts as volatile above 1e-4 Pa, a sharp switch that can itself start or stop the growth. Only this cycle's own layers lend their curves, so another cycle on this face may crowd the same fragment differently. A molecule that may lie on top of the layer takes almost no room, so one that evaporates slowly can pile up past a layer. A metal complex's saddle is raised as its reactants are, and any other by the mean of its two sides. There are no hydrogen bonds between unlike species, so NH3 and H2O are hindered too much. In 5678 of our rev-vdW-DF2 calculations of a fragment or a saddle in a layer of another, made after this rule was chosen, the mean rise was 0.52 eV, and 0.80 eV by this rule, whose mean error was 0.50 eV (77% of the rises' mean size). 40% of those layers were of O, CO, Cl or F, and 75% on pure metals. A full layer can jam, since a step's products need their whole size in it, which can give a false lack of growth. Growth can be very sensitive to those sizes: making one residue 7% smaller cut one cycle's a hundredfold, and giving fragments that differ only in H their own sizes, in place of one, moved some onsets by over 200 K, in several functionals alike. The model also assumes that H crowds only H, that bare metal atoms crowd only each other, that a co-reactant's own O, N, halogen, Si, B, Al or Zn species crowd only each other (but for O beside a halide or oxide precursor), and that all the rest crowd each other. In DFT's layers those groups do crowd each other. The assumption stands in for a real layer's defects and for reactions on top of it, so the groups' amounts can add up to more than a real face holds. One further run has a single group. Where a layer was calculated in two cells, and its lone fragment binds more strongly in the wider one than in the narrower, that gain is left out, as is any smaller repulsion."}, "checks_against_measurements": ["This model missed our pass mark against published processes (70% of each outcome right, and temperatures within 50 K, better than guessing their median and 75% in order). So did an earlier version, whose cases guided its changes. It ran at its own doses, on flat faces, and is fitted to no case, but wasn't built blind to any. Growth counted, self-limited or not, at any temperature that the paper tried, unless one foreign solid stayed favoured. The figures are rev-vdW-DF2's. Its new cases are too few for a pass. Of 6 processes that grew the metal, it grew it in 3, but all of those are just old cases with one more dose. In 6 that grew an oxide or a nitride, it grew no metal, but nothing else either. For 7 precursors, its temperatures of decomposition were a mean 219 K from the published ones (42% of the absolute temperature; +162 K with its sign), or 120 K (23%; +40 K) if their carbon can become graphite, against 85 K for guessing their median. Many of the published ones are only upper bounds, and one is disputed. On the old cases, which are no test of the changes, it grew the metal in 19 of the 24 that did (RPBE in 4, and rev-vdW-DF2 in 2 if every adsorbate crowds every other), and wrongly in 3 of the 11 that didn't. It was off by 78 K (16%; +58 K) in 18 lowest reported temperatures of growth, against 47 K for guessing, and by 267 K (50%; +255 K) in 8 of decomposition, or 126 K (24%; +37 K) with graphite, against 86 K. Temperatures outside 50 to 650 °C count as those ends, and without graphite 9 of the 15 precursors didn't decompose below 650 °C. Most of the processes that grew the metal burn the ligands of Ru, Rh or Ir, and none confirms the model's growth from a chloride, or of a silicide or an aluminide.", "Against the tabulated enthalpies of 26 whole reactions of 12 precursors (halides, carbonyls and RuO₄), for each molecule of precursor, the mean absolute error was 1.57 eV (47% of the mean size) in rev-vdW-DF2, 1.59 (47%) in r²SCAN+rVV10, 1.94 (57%) in optB88-vdW and 1.76 (52%) in RPBE. Every one was too far uphill in every method, so the methods' spread doesn't show this error. VASP repeated three of them in all but RPBE, and was a further 0.05 to 0.36 eV uphill (2% to 13% of the error). In rev-vdW-DF2, 93 differences between them of over 0.3 eV (5.1 on average) were 15% off, and 95% had the right sign. So rev-vdW-DF2 missed our pass mark (0.5 eV and 15%). For 3 that burn two precursors' ligands, the mean absolute error was 5.53 eV (8.9% of the mean size) in rev-vdW-DF2, 4.46 (7.1%) in r²SCAN+rVV10, 5.67 (9.1%) in optB88-vdW and 4.88 (7.8%) in RPBE. So rev-vdW-DF2 missed our pass mark (the same).", "Against 15 barriers of small molecules on Ru, Rh, Ir and NiAl, derived from measurements (three are those of functionals that match molecular beams, one of them RPBE), the mean absolute error was 0.41 eV (46% of the mean size) in rev-vdW-DF2, 0.50 (55%) in r²SCAN+rVV10, 0.35 (39%) in optB88-vdW and 0.16 (18%) in RPBE. On average rev-vdW-DF2 put the 7 from the gas 0.56 eV (77%) too low, the 5 splittings on the surface 0.29 eV (31%) too low and the 3 recombinations 0.28 eV (22%) too high. In rev-vdW-DF2, 29 differences between them of over 0.2 eV (0.87 on average) were 58% off, and 86% had the right sign. So rev-vdW-DF2 missed our pass mark (0.2 eV and 25%, with differences under 50% off and 85% right in sign). RPBE met it. Trends between faces are barely tested. No measured case had a halogen, a precursor or a large ligand, or was on Mo or a silicide.", "Against 9 binding energies of H, O and small molecules on Ru, Rh and Ir, derived from measurements, the mean absolute error was 0.33 eV (29% of the mean size) in rev-vdW-DF2, 0.49 (43%) in r²SCAN+rVV10, 0.33 (29%) in optB88-vdW and 0.29 (25%) in RPBE. In rev-vdW-DF2, all of them were too strong. RPBE's error is mostly that of NH₃ and two alkanes, which it binds too weakly or not at all. In rev-vdW-DF2, 7 differences between them of over 0.2 eV (0.61 on average) were 25% off, and 100% had the right sign. So rev-vdW-DF2 missed our pass mark (0.2 eV and 25%, with differences under 50% off and 85% right in sign). Trends between faces are barely tested. No measured case had a halogen, a precursor or a large ligand, or was on Mo or a compound."], "this_network": {"fragments": 99, "steps": {"with a saddle": 141, "with no saddle on their lowest proposed path": 3, "with an estimated top": 1, "dropped, since a fragment of theirs falls apart by itself": 1}, "layers": 17}, "how_steps_are_given": "Each functional's list is the reaction energy and the barrier (electronic, in eV), and log10 of the rate constant per second at 200, 300 and 400 °C. All are for the bare face, and count from reactants that lie apart, so crowding changes them. A rate is the constant times each reactant's coverage, and a landing's is for one site at its dose's pressure. The bonds and the prefactor are rev-vdW-DF2's, and the prefactor goes with the electronic barrier at 300 °C. The lists of fastest steps rank only scissions, chosen transfers and desorption, and not additions or most other reverse steps, which may be faster.", "cycle": {"simulation": "rev-vdW-DF2's at 400 °C", "outcome": "self-limited growth, off the film's composition, with solid TaC favoured", "its last cycle's balance for each Ta atom, to two figures, without traces but with side reactions, which an endless supply of gas can make huge": "Ta((CH3)3CN)(N(CH3)2)3(g) + 1.3 AlCl3(g) → Ta(s) + 0.43 AlHCl2(g) + 0.92 AlCl(g) + 0.97 CH3C(CH2)CH3(g) + 3 CH3NCH2(g) + 0.054 HCN(g) + 0.76 H2(g) + 0.49 N2(g) + 2.3 HCl(g)", "route": "One closed route along that cycle's net flows, for one unit of Ta. Others run beside it, so its net reaction needn't be the balance. On balance this route takes up no AlCl3 and H2.", "net": {"reaction": "Ta((CH3)3CN)(N(CH3)2)3(g) → Ta(s) + CH3C(CH2)CH3(g) + 3 CH3NCH2(g) + 2 H2(g) + 1/2 N2(g)", "electronic energy, and free energy at 200, 300 and 400 °C with each gas at 1 bar, in eV": {"rev-vdW-DF2": [5.7, 1.04, 0.22, -0.6], "r²SCAN+rVV10": [6.29, 1.64, 0.82, 0.0], "optB88-vdW": [5.82, 1.16, 0.34, -0.48], "RPBE": [4.52, -0.14, -0.96, -1.78]}, "agreement": "The functionals disagree on the sign at 300 °C, where they differ by up to 1.78 eV, or 304% of its mean size.", "by_other_methods": {"about": "Enthalpy at 298 K, partly from measurement. The gases and the solid's free atoms are in each method, in Gaussians, with rev-vdW-DF2's vibrations. The atoms condense by their elements' measured enthalpies of sublimation (CRC Handbook, 2000), and a compound forms from its elements in rev-vdW-DF2. It has no spin–orbit coupling, whose lowering of a heavy atom would put deposition further downhill. No rate or simulation uses it. Against the tabulated enthalpies of 12 reductions of gaseous halides and oxides by H₂, the mean absolute error was 0.46 eV (20% of the mean size) in ωB97M-V, 0.55 (23%) in ωB97M(2) and 0.35 (15%) in CCSD(T). So ωB97M-V missed our pass mark (0.5 eV and 15%). On the 26 reactions by which the slabs' methods were checked, the mean absolute error was 0.72 eV (21% of the mean size) in ωB97M-V, 0.85 (25%) in ωB97M(2) and 0.32 (9.4%) in CCSD(T). On the 3 that burn ligands, the mean absolute error was 1.68 eV (2.7% of the mean size) in ωB97M-V, 1.68 (2.7%) in ωB97M(2) and 0.32 (2.1%) in CCSD(T) (on the 1 that gave a value). No scored case had Rh or Ir.", "enthalpy_at_25_°C_eV": {"CCSD(T)": 5.05, "ωB97M-V": 4.71, "ωB97M(2)": 5.37}}}, "doses": [{"dose": "Ta((CH3)3CN)(N(CH3)2)3", "sum": "Ta((CH3)3CN)(N(CH3)2)3(g) → Ta(s) + CH3C(CH2)CH3(g) + 3 CH3NCH2(g) + 2 H2(g) + 1/2 N2(g)", "steps": [{"step": "Ta((CH3)3CN)(N(CH3)2)3(g) → Ta((CH3)3CN)(N(CH3)2)3*", "rev-vdW-DF2": [-2.58, 0.0, 3.6, 3.6, 3.5], "r²SCAN+rVV10": [-2.8, 0.0, 3.6, 3.6, 3.5], "optB88-vdW": [-2.7, 0.0, 3.6, 3.6, 3.5], "RPBE": [0.32, 0.32, -10.9, -10.1, -9.5]}, {"step": "Ta((CH3)3CN)(N(CH3)2)3* → Ta((CH3)3CN)(N(CH3)2)2* + N(CH3)2*", "rev-vdW-DF2": [-0.67, 0.63, 7.3, 8.5, 9.3], "r²SCAN+rVV10": [-0.63, 0.68, 6.8, 8.0, 8.9], "optB88-vdW": [-0.63, 0.63, 7.4, 8.5, 9.3], "RPBE": [-1.12, 0.45, 9.3, 10.1, 10.7], "bonds_at_the_saddle": "Ta–N 3.28 Å", "log10_prefactor": 14.0}, {"step": "Ta((CH3)3CN)(N(CH3)2)2* → Ta((CH3)3CN)(N(CH3)2)* + N(CH3)2*", "rev-vdW-DF2": [-0.33, 0.68, 6.2, 7.5, 8.3], "r²SCAN+rVV10": [-0.29, 0.75, 5.5, 6.8, 7.8], "optB88-vdW": [-0.33, 0.63, 6.7, 7.9, 8.6], "RPBE": [-0.49, 0.74, 5.5, 6.9, 7.8], "bonds_at_the_saddle": "Ta–N 3.29 Å", "log10_prefactor": 13.4}, {"step": "Ta((CH3)3CN)(N(CH3)2)* → Ta(N(CH3)2)* + (CH3)3CN*", "rev-vdW-DF2": [1.04, 1.75, -5.2, -2.0, 0.2], "r²SCAN+rVV10": [1.07, 1.89, -6.7, -3.3, -0.8], "optB88-vdW": [1.01, 1.72, -4.9, -1.8, 0.4], "RPBE": [0.87, 1.73, -5.0, -1.9, 0.4], "bonds_at_the_saddle": "Ta–N 3.40 Å", "log10_prefactor": 13.3}, {"step": "(CH3)3CN* → CH3C(CH2)(CH3)N* + H*", "rev-vdW-DF2": [0.88, 1.87, -5.8, -2.6, -0.4], "r²SCAN+rVV10": [1.02, 1.98, -6.9, -3.5, -1.1], "optB88-vdW": [0.87, 1.96, -6.7, -3.4, -1.0], "RPBE": [0.98, 2.02, -7.4, -3.9, -1.5], "bonds_at_the_saddle": "C–H 1.55 Å", "log10_prefactor": 13.9}, {"step": "CH3C(CH2)(CH3)N* → CH3C(CH2)CH3* + N*", "rev-vdW-DF2": [0.37, 0.74, 6.1, 7.4, 8.4], "r²SCAN+rVV10": [0.37, 0.79, 5.5, 7.0, 8.0], "optB88-vdW": [0.3, 0.69, 6.6, 7.8, 8.7], "RPBE": [0.03, 0.6, 7.5, 8.6, 9.4], "bonds_at_the_saddle": "C–N 2.31 Å", "log10_prefactor": 13.9}, {"step": "CH3C(CH2)CH3* → CH3C(CH2)CH3(g)", "rev-vdW-DF2": [0.55, 0.55, 10.7, 11.5, 12.1], "r²SCAN+rVV10": [0.59, 0.59, 10.3, 11.2, 11.8], "optB88-vdW": [0.6, 0.6, 10.1, 11.1, 11.7], "RPBE": [-0.1, 0.0, 13.0, 13.1, 13.1], "log10_prefactor": 16.4}, {"step": "Ta(N(CH3)2)* → Ta* + N(CH3)2*", "note": "Its lowest proposed path had no saddle. Any further barrier is the height of a pose on that path over the lowest one.", "rev-vdW-DF2": [0.35, 6.3, 7.4, 8.2], "r²SCAN+rVV10": [0.59, 0.75, 4.1, 5.5, 6.6], "optB88-vdW": [0.34, 6.4, 7.4, 8.2], "RPBE": [0.72, 1.01, 1.3, 3.2, 4.6], "log10_prefactor": 12.2}, {"step": "N(CH3)2* → CH3NCH2* + H*", "times": "3", "rev-vdW-DF2": [0.98, 1.4, 0.0, 2.3, 4.0], "r²SCAN+rVV10": [1.06, 1.51, -1.3, 1.3, 3.1], "optB88-vdW": [0.98, 1.36, 0.3, 2.6, 4.2], "RPBE": [1.18, 1.33, 0.6, 2.9, 4.5], "bonds_at_the_saddle": "C–H 1.99 Å", "log10_prefactor": 14.6}, {"step": "CH3NCH2* → CH3NCH2(g)", "times": "3", "rev-vdW-DF2": [1.58, 1.58, 1.8, 4.6, 6.5], "r²SCAN+rVV10": [1.65, 1.65, 1.0, 4.0, 6.0], "optB88-vdW": [1.6, 1.6, 1.6, 4.4, 6.4], "RPBE": [0.66, 0.66, 11.6, 12.7, 13.1], "log10_prefactor": 18.5}, {"step": "2 H* → H2*", "times": "2", "rev-vdW-DF2": [-0.18, 0.82, 4.8, 6.3, 7.4], "r²SCAN+rVV10": [-0.15, 0.85, 4.4, 6.0, 7.1], "optB88-vdW": [-0.17, 0.86, 4.4, 5.9, 7.1], "RPBE": [-0.28, 0.8, 5.0, 6.5, 7.5], "bonds_at_the_saddle": "H–H 1.22 Å", "log10_prefactor": 13.5}, {"step": "H2* → H2(g)", "times": "2", "rev-vdW-DF2": [0.06, 0.06, 11.6, 11.5, 11.5], "r²SCAN+rVV10": [0.05, 0.05, 11.6, 11.5, 11.5], "optB88-vdW": [0.07, 0.07, 11.5, 11.4, 11.4], "RPBE": [-0.01, 0.0, 12.3, 12.1, 12.0], "log10_prefactor": 12.0}, {"step": "2 N* → N2*", "times": "1/2", "rev-vdW-DF2": [1.59, 1.77, -5.4, -2.1, 0.2], "r²SCAN+rVV10": [1.7, 1.89, -6.6, -3.1, -0.7], "optB88-vdW": [1.74, 1.87, -6.4, -3.0, -0.6], "RPBE": [1.49, 1.69, -4.5, -1.4, 0.8], "bonds_at_the_saddle": "N–N 1.79 Å", "log10_prefactor": 13.5}, {"step": "N2* → N2(g)", "times": "1/2", "rev-vdW-DF2": [0.12, 0.12, 13.0, 13.1, 13.1], "r²SCAN+rVV10": [0.02, 0.02, 13.0, 13.1, 13.1], "optB88-vdW": [0.14, 0.14, 13.0, 13.1, 13.1], "RPBE": [-0.71, 0.0, 13.0, 13.1, 13.1], "log10_prefactor": 14.1}, {"step": "Ta* → Ta(s)", "reaction_energy_eV": {"rev-vdW-DF2": -2.2, "r²SCAN+rVV10": -2.41, "optB88-vdW": -2.14, "RPBE": -2.03}}]}]}, "competing_reactions": {"fastest_steps_of_each_reactant_and_ligand": {"Ta((CH3)3CN)(N(CH3)2)3*": [{"step": "Ta((CH3)3CN)(N(CH3)2)3* → Ta((CH3)3CN)(N(CH3)2)2* + N(CH3)2*", "values": "as above"}, {"step": "Ta((CH3)3CN)(N(CH3)2)3* + H* → Ta((CH3)3CN)(N(CH3)2)2* + HN(CH3)2*", "rev-vdW-DF2": [-0.64, 1.13, 3.0, 5.0, 6.5], "r²SCAN+rVV10": [-0.68, 1.23, 1.9, 4.1, 5.7], "optB88-vdW": [-0.53, 1.23, 2.0, 4.2, 5.7], "RPBE": [-1.23, 0.98, 4.6, 6.3, 7.6], "bonds_at_the_saddle": "Ta–N 3.77 Å, N–H 1.53 Å", "log10_prefactor": 14.9}, {"step": "Ta((CH3)3CN)(N(CH3)2)3* → Ta((CH3)3CN)(CH3NCH2)(N(CH3)2)2* + H*", "rev-vdW-DF2": [0.06, 1.22, 0.9, 3.0, 4.4], "r²SCAN+rVV10": [0.1, 1.35, -0.5, 1.8, 3.4], "optB88-vdW": [0.06, 1.22, 1.0, 3.0, 4.5], "RPBE": [0.14, 1.3, 0.1, 2.2, 3.8], "bonds_at_the_saddle": "C–H 2.02 Å", "log10_prefactor": 13.7}, {"step": "Ta((CH3)3CN)(N(CH3)2)3* → Ta((CH3)3CN)(N(CH3)2)3(g)", "rev-vdW-DF2": [2.58, 2.58, -3.4, 1.2, 4.4], "r²SCAN+rVV10": [2.8, 2.8, -5.8, -0.8, 2.7], "optB88-vdW": [2.7, 2.7, -4.6, 0.2, 3.5], "RPBE": [-0.32, 0.0, 13.0, 13.1, 13.1], "log10_prefactor": 23.9}], "AlCl3*": [{"step": "AlCl3* → AlCl2* + Cl*", "rev-vdW-DF2": [0.48, 7.5, 8.5, 9.2], "r²SCAN+rVV10": [0.56, 0.63, 6.5, 7.7, 8.5], "optB88-vdW": [0.5, 7.5, 8.5, 9.2], "RPBE": [0.39, 0.44, 8.5, 9.3, 9.9], "bonds_at_the_saddle": "Al–Cl 5.23 Å", "log10_prefactor": 13.2}, {"step": "AlCl3* → AlCl3(g)", "rev-vdW-DF2": [2.32, 2.32, -7.3, -3.2, -0.4], "r²SCAN+rVV10": [2.44, 2.44, -8.6, -4.3, -1.3], "optB88-vdW": [2.3, 2.3, -7.2, -3.1, -0.3], "RPBE": [1.45, 1.45, 1.9, 4.4, 6.1], "log10_prefactor": 17.1}], "H2*": [{"step": "H2* → H2(g)", "values": "as above"}, {"step": "H2* → 2 H*", "rev-vdW-DF2": [0.18, 1.0, 0.3, 1.9, 3.0], "r²SCAN+rVV10": [0.15, 1.01, 0.1, 1.8, 3.0], "optB88-vdW": [0.17, 1.03, -0.1, 1.6, 2.8], "RPBE": [0.28, 1.08, -0.6, 1.2, 2.5], "bonds_at_the_saddle": "H–H 1.22 Å", "log10_prefactor": 10.7}], "(CH3)3CN*": [{"step": "(CH3)3CN* → CH3C(CH2)(CH3)N* + H*", "values": "as above"}], "N(CH3)2*": [{"step": "N(CH3)2* → CH3NCH2* + H*", "values": "as above"}]}, "the_precursor_alone": {"about": "One dose and purge of the precursor on the clean face at 400 °C, in rev-vdW-DF2's simulation.", "gases_given_off_less_taken_up_per_nm2": {"CH3NCH2(g)": 9.3, "H2(g)": 5.9, "Ta((CH3)3CN)(N(CH3)2)3(g)": -3.2, "CH3C(CH2)CH3(g)": 2.8, "HN(CH3)2(g)": 0.23, "HCN(g)": 0.13, "CH3(g)": 0.064}, "left_on_each_nm2": {"N*": 1.8, "NH*": 1.1, "(CH3)3CN*": 0.27, "Al*": 0.24, "CCC*": 0.077, "Ta(CH3C(CH2)(CH3)N)*": 0.066}, "one_of_its_routes": "1/5 Al3Ta(s) + Ta((CH3)3CN)(N(CH3)2)3(g) → 3/5 Ta2Al(s) + CH3C(CH2)CH3(g) + 3 CH3NCH2(g) + 2 H2(g) + N*", "steps": [{"step": "Ta((CH3)3CN)(N(CH3)2)3(g) → Ta((CH3)3CN)(N(CH3)2)3*", "values": "as above"}, {"step": "Ta((CH3)3CN)(N(CH3)2)3* → Ta((CH3)3CN)(N(CH3)2)2* + N(CH3)2*", "values": "as above"}, {"step": "Ta((CH3)3CN)(N(CH3)2)2* → Ta((CH3)3CN)(N(CH3)2)* + N(CH3)2*", "values": "as above"}, {"step": "Ta((CH3)3CN)(N(CH3)2)* → Ta(N(CH3)2)* + (CH3)3CN*", "values": "as above"}, {"step": "(CH3)3CN* → CH3C(CH2)(CH3)N* + H*", "values": "as above"}, {"step": "CH3C(CH2)(CH3)N* → CH3C(CH2)CH3* + N*", "values": "as above"}, {"step": "CH3C(CH2)CH3* → CH3C(CH2)CH3(g)", "values": "as above"}, {"step": "Ta(N(CH3)2)* → Ta* + N(CH3)2*", "values": "as above"}, {"step": "N(CH3)2* → CH3NCH2* + H*", "times": "3", "values": "as above"}, {"step": "CH3NCH2* → CH3NCH2(g)", "times": "3", "values": "as above"}, {"step": "2 H* → H2*", "times": "2", "values": "as above"}, {"step": "H2* → H2(g)", "times": "2", "values": "as above"}, {"step": "Ta* → Ta(s)", "values": "as above"}, {"step": "2/5 Al3Ta(s) → 1/5 Ta2Al(s) + Al*", "times": "1/2", "reaction_energy_eV": {"rev-vdW-DF2": 0.61, "r²SCAN+rVV10": 0.75, "optB88-vdW": 0.59}}, {"step": "2 Ta(s) + Al* → Ta2Al(s)", "times": "1/2", "reaction_energy_eV": {"rev-vdW-DF2": -0.96, "r²SCAN+rVV10": -1.23, "optB88-vdW": -0.92, "RPBE": -1.01}}]}, "by_thermodynamics": {"about": "Each reactant's most favourable overall reaction by itself or with the film, whatever its rate, among the calculated solids and this network's gases, by rev-vdW-DF2's free energy at 300 °C.", "Ta((CH3)3CN)(N(CH3)2)3": {"reaction": "48/13 Al3Ta(s) + Ta((CH3)3CN)(N(CH3)2)3(g) → 23/13 Al4C3(s) + 4 AlN(s) + 61/13 TaC(s) + 27/2 H2(g)", "electronic energy, and free energy at 200, 300 and 400 °C with each gas at 1 bar, in eV": {"rev-vdW-DF2": [-10.73, -20.19, -21.51, -22.87], "r²SCAN+rVV10": [-10.82, -20.27, -21.6, -22.96], "optB88-vdW": [-12.37, -21.82, -23.14, -24.5], "RPBE": [-5.32, -14.77, -16.09, -17.45]}, "agreement": "The functionals agree on the sign at 300 °C, where they differ by up to 7.05 eV, or 34% of its mean size."}, "AlCl3": {"reaction": "AlCl3(g) → 1/2 [AlCl3]2(g)", "electronic energy, and free energy at 200, 300 and 400 °C with each gas at 1 bar, in eV": {"rev-vdW-DF2": [-0.63, -0.22, -0.14, -0.06], "r²SCAN+rVV10": [-0.72, -0.3, -0.23, -0.15], "optB88-vdW": [-0.65, -0.24, -0.16, -0.08], "RPBE": [-0.46, -0.05, 0.03, 0.11]}, "agreement": "The functionals disagree on the sign at 300 °C, where they differ by up to 0.26 eV, or 186% of its mean size."}, "H2": "none"}, "decomposition_in_the_gas": {"method": "Single points in Gaussian bases in our DFT code, on PBE0-D3(BJ) structures, for the single steps that a search with the learned potential OrbMol-v2 found likeliest. Saddles have transition-state theory's rates, and bonds that break without one a ceiling, from rejoining at every collision. The rates are for 10 Pa of the vapour in 100 Pa of N2, and are forward ones alone, so less is lost where the products rejoin. Surfaces, chains and routes of several steps aren't counted, and can be far faster. Against 5 measured rates of silanes' and aluminium alkyls' eliminations at high pressure, the rates were off by a mean factor of 18.1 in ωB97M-V, 19.8 in PBE0-D3(BJ) and 86.0 in r²SCAN-D4. As free-energy barriers, in ωB97M-V, 8 differences between them of over 0.2 eV (0.68 on average) were 29% off, and 100% had the right sign. So ωB97M-V missed our pass mark (tenfold, with differences under 50% off and 85% right in sign). No transition metal's rate was checked, nor the slowing at low pressure. These rates aren't in the simulation.", "Ta((CH3)3CN)(N(CH3)2)3": {"fastest_at_400_°C": "Ta((CH3)3CN)(N(CH3)2)3 → Ta((CH3)3CN)(CH3NCH2)(N(CH3)2) + HN(CH3)2", "log10 of a ceiling on the calculated channels' forward rate per second at 200, 300 and 400 °C": {"ωB97M-V": [-7.6, -3.8, -0.8], "PBE0-D3(BJ)": [-8.4, -4.2, -0.8], "r²SCAN-D4": [-7.3, -3.5, -0.3], "ωB97M(2)": [-7.4, -3.7, -0.9]}}, "AlCl3": {"fastest_at_400_°C": "AlCl3 → AlCl2 + Cl", "log10 of a ceiling on the calculated channels' forward rate per second at 200, 300 and 400 °C": {"ωB97M-V": [-40.4, -30.4, -24.0], "PBE0-D3(BJ)": [-38.6, -28.8, -22.6], "r²SCAN-D4": [-38.8, -29.1, -22.9], "ωB97M(2)": [-39.3, -29.6, -23.4], "CCSD(T)": [-39.3, -29.6, -23.4]}, "notes_on_the_results": {"doubts": ["The splitting of Al2Cl6 isn't counted as decomposition. In ωB97M-V, 0.134% of the formula units in 10 Pa are single AlCl3 at 100 °C, and 99.8% at 400 °C. The total lacks their reactions with each other, and the oligomers' own channels."]}}, "H2": {"fastest_at_400_°C": "H2 → 2 H", "log10 of a ceiling on the calculated channels' forward rate per second at 200, 300 and 400 °C": {"ωB97M-V": [-39.8, -31.6, -25.8], "PBE0-D3(BJ)": [-38.0, -30.1, -24.5], "r²SCAN-D4": [-39.4, -31.3, -25.6], "ωB97M(2)": [-39.8, -31.6, -25.8], "CCSD(T)": [-40.2, -31.9, -26.1]}}}}, "simulated_growth": {"about": "Simulated every 25 °C. Growth is the metal's atoms a nm² in the last cycle, and counts from 0.15. It's unlimited, as in chemical vapour deposition, if it's over 30 or if a dose of the precursor by itself still deposits over a quarter as much after 200 to 1,900 s of it, on the shared steps, which lack any traps or routes that this cycle's add. That deposit may then still be changing, by tenfold or more. What one reactant deposits otherwise is named at about that share, and etching is a net loss of the metal. Such rates assume an endless supply of gas. Self-limited growth needn't be saturated, since the cycle may clear the residues that stop a reactant by itself. A window is where growth is self-limited, the metal's share of the deposit is within 9 at.% of the film's, the precursor doesn't go on depositing with its residues, and no foreign solid is named. One is named only if it's favoured at the end of every dose (in unlimited growth, of the precursor's), among the elements and the incomplete set of compounds, nearly all binary, that were calculated. The face also has to hold over one atom a nm² of each of its foreign elements, even if only in whole ligands, so a solid may be favoured within a window too. Of several, the one that gains most for each of its atoms is named, though another may be more stable. Where the cycles swing, and no solid passes that test in all of them, one that passes it in over half of them is named. All four functionals put every checked deposition from a halide, a carbonyl or RuO4 too far uphill, by about half of its enthalpy's mean size, so a lack of growth, or etching, may be false even where they agree.", "doubt": "Any metal from the precursor by itself grows at this compound face's rates, though it would soon cover the face, so such growth may be false. The precursor's carbon has no sink in the model's main runs, so any that stays shuts the face, and limits the growth by assumption. A lack of deposition by the precursor alone, or a window's upper end, is therefore no sign that it's stable. In the other limit, if its carbon can also become graphite with no barrier, which may be too easy, the precursor alone first goes on depositing at 350 °C in rev-vdW-DF2. Only bare C atoms and chains become graphite, so any other fragments can jam the face, and delay that by over 100 K. No calculated solid limits how fast AlHCl2 can leave, so that volatility is assumed. Growth counts as self-limited at 400 to 425 °C in rev-vdW-DF2; 450 to 475 and 550 °C in optB88-vdW, though it's unlimited at a lower temperature. Only thresholds tell the two apart, so it may still rise in step with the dose. Near or below the simulated amounts of Cl* and N*, DFT's layers rebuild the face or react, so their saturation is unsure, and a real face may go on reacting.", "rev-vdW-DF2": {"outcomes": {"50 °C": "no growth of Al3Ta, with solid AlN favoured", "75 to 150 °C": "no growth of Al3Ta, with solid TaC favoured", "175 °C": "no growth of Al3Ta, with solid AlN favoured", "200 to 325 °C": "no growth of Al3Ta, with solid TaC favoured", "350 °C": "unlimited growth, off the film's composition, with solid TaC favoured; the precursor by itself deposits more if its residues can form TaN", "375 °C": "unlimited growth, off the film's composition, with solid TaC favoured", "400 to 425 °C": "self-limited growth, off the film's composition, with solid TaC favoured", "450 to 475 °C": "no growth of Al3Ta, with solid TaC favoured", "500 °C": "etching, with solid TaC favoured", "550 to 575 °C": "unlimited growth, off the film's composition, with solid TaC favoured", "600 to 650 °C": "unlimited growth, off the film's composition, with solid TaC favoured; the precursor by itself deposits more if its residues can form TaN"}, "°C": [100, 150, 200, 250, 300, 350, 400], "Ta in a cycle": [0, 0, 0, 0, 0.063, 0.27, 0.64], "Al in a cycle": [0, 0, -0.014, 0, 0, 0], "Ta from the precursor alone, with no sink for its carbon": [0, 0, 0, 0, 0.028, 0.1, 0.086], "the same if its residues can form solids": [0, 0, 0, 0, 0.029, 0.021], "Ta from the precursor alone, if its residues can form solids, and its carbon graphite, with no barrier": [0, 0, 0, 0, 0.029, 3.1], "still_changing_in_the_last_cycle": "225, 300 and 375 to 500 °C", "where_the_film_loses_almost_only_Al,_which_can't_last": "175 to 200 and 250 to 275 °C", "earlier_cycles_that_did_grow_where_the_last_doesn't,_if_ten_or_more": {"325 °C": 43}, "C left in broken ligands by its first dose": [0, 0.01, 0.36, 0.022, 0.036], "at_325_°C_where_the_cycles_give_no_growth": {"left_on_each_nm2": {"N*": 7.8, "Cl*": 6.3, "CCC*": 0.43, "(CH3)3CN*": 0.25}, "most_limiting_step": "2 N* → N2*, in the dose and purge of Ta((CH3)3CN)(N(CH3)2)3. Its barrier on the bare face is 1.77 eV. Made ten times faster both ways, it raises the growth a few cycles later from 0.1 to 0.24, the most of 20 tried that pile up no residue. Over the last 20 of 200 more cycles the mean growth is 0.2 with that haste, and 0.089 without."}}, "r²SCAN+rVV10": {"outcomes": {"50 °C": "no growth of Al3Ta", "75 °C": "no growth of Al3Ta, with solid AlN favoured", "100 to 175 °C": "no growth of Al3Ta, with solid TaC favoured", "200 to 225 °C": "no growth of Al3Ta, with solid AlN favoured", "250 °C": "no growth of Al3Ta, with solid TaC favoured", "275 to 300 °C": "no growth of Al3Ta, with solid AlN favoured", "325 to 500 °C": "no growth of Al3Ta, with solid TaC favoured", "525 to 625 °C": "self-limited growth, off the film's composition, with solid TaC favoured", "650 °C": "self-limited growth, off the film's composition, with solid TaC favoured; the precursor by itself deposits more if its residues can form TaC"}, "°C": [100, 150, 200, 250, 300, 350, 400], "Ta in a cycle": [0, 0, 0, 0, 0.019, 0.032, 0.061], "Al in a cycle": [0, 0, 0, -0.0086, -0.032, 0, 0.0055], "Ta from the precursor alone, with no sink for its carbon": [0, 0, 0, 0, 0, 0.028, 0.018], "Ta from the precursor alone, if its residues can form solids, and its carbon graphite, with no barrier": [0, 0, 0, 0, 0], "still_changing_in_the_last_cycle": "325 to 475 °C", "earlier_cycles_that_did_grow_where_the_last_doesn't,_if_ten_or_more": {"350 °C": 18, "375 °C": 20, "400 °C": 39}, "C left in broken ligands by its first dose": [0, 0, 0.05, 0.028, 0.018], "at_400_°C_where_the_cycles_give_no_growth": {"left_on_each_nm2": {"CCC*": 3.9, "N*": 2.5, "Cl*": 1.6, "NH*": 0.2}, "most_limiting_step": "None was confirmed. Making 2 N* → N2* ten times faster both ways raises the growth a few cycles later from 0.055 to 0.15, the most of 29 tried that pile up no residue, but that gain fades. Over the last 20 of 200 more cycles the mean growth is 0.0053 with that haste, and 0.011 without. No other step was followed so long."}}, "optB88-vdW": {"outcomes": {"50 °C": "no growth of Al3Ta, with solid AlN favoured", "75 to 125 °C": "no growth of Al3Ta, with solid TaC favoured", "150 to 225 °C": "no growth of Al3Ta, with solid AlN favoured", "250 to 350 °C": "no growth of Al3Ta, with solid TaC favoured", "375 to 400 °C": "unlimited growth, off the film's composition, with solid TaC favoured; the precursor by itself deposits more if its residues can form TaN", "425 °C": "unlimited growth, off the film's composition, with solid TaC favoured", "450 to 475 °C": "self-limited growth, off the film's composition, with solid TaC favoured", "500 °C": "no growth of Al3Ta, with solid TaC favoured", "525 °C": "unlimited growth, off the film's composition, with solid TaC favoured; the precursor by itself deposits more if its residues can form TaN", "550 °C": "self-limited growth, off the film's composition, with solid TaC favoured", "575 to 650 °C": "unlimited growth, off the film's composition, with solid TaC favoured; the precursor by itself deposits more if its residues can form TaN"}, "°C": [100, 150, 200, 250, 300, 350, 400], "Ta in a cycle": [0, 0, 0, 0, 0.042, 0.41], "Al in a cycle": [0, 0, -0.021, -0.017, 0, 0, 0], "Ta from the precursor alone, with no sink for its carbon": [0, 0, 0, 0.007, 0.012, 0.028], "the same if its residues can form solids": [0, 0, 0, 0.007, 0.014, 0.12, 0.36], "Ta from the precursor alone, if its residues can form solids, and its carbon graphite, with no barrier": [0, 0, 0, 0.007, 0.014, 1.5], "still_changing_in_the_last_cycle": "200, 300 to 325 and 425 to 525 °C", "where_the_film_loses_almost_only_Al,_which_can't_last": "175 and 225 to 275 °C", "earlier_cycles_that_did_grow_where_the_last_doesn't,_if_ten_or_more": {"350 °C": 24}, "C left in broken ligands by its first dose": [0, 0.074, 0.24, 0.025, 0.085], "at_350_°C_where_the_cycles_give_no_growth": {"left_on_each_nm2": {"N*": 10, "Cl*": 5.7, "CCC*": 0.22, "(CH3)3CN*": 0.12}, "most_limiting_step": "2 N* → N2*, in the dose and purge of Ta((CH3)3CN)(N(CH3)2)3. Its barrier on the bare face is 1.87 eV. Made ten times faster both ways, it raises the growth a few cycles later from 0.042 to 0.12, the most of 20 tried that pile up no residue. Over the last 20 of 200 more cycles the mean growth is 0.15 with that haste, and 0.04 without."}}, "RPBE": {"outcomes": {"50 to 400 °C": "no growth of Al3Ta", "425 to 475 °C": "etching", "500 to 650 °C": "etching; a dose converts or removes nearly all of the main solid within reach, so the amounts may depend on that assumed depth"}, "°C": [100, 150, 200, 250, 300, 350, 400], "Ta in a cycle": [0, 0, 0, 0, 0, -0.008, -0.11], "Al in a cycle": [0, 0, -0.06, -0.01, -0.01, -0.024, -0.32], "Ta from the precursor alone, with no sink for its carbon": [0, 0, 0, 0, 0, 0, 0], "Ta from the precursor alone, if its residues can form solids, and its carbon graphite, with no barrier": [0, 0, 0, 0, 0, 0, 0], "still_changing_in_the_last_cycle": "225 and 300 °C", "where_the_film_loses_almost_only_Al,_which_can't_last": "175 to 200 and 250 to 275 °C", "C left in broken ligands by its first dose": [0, 0, 0, 0, 0, 0, 0], "at_400_°C_where_the_cycles_give_no_growth": {"left_on_each_nm2": {"Cl*": 3.7}}}, "rev-vdW-DF2, if every adsorbate crowds every other": {"50 to 100 °C": "no growth of Al3Ta", "125 to 325 °C": "no growth of Al3Ta, with solid TaC favoured", "375 °C": "unlimited growth, off the film's composition, with solid TaC favoured; the precursor by itself deposits more if its residues can form TaN", "400 °C": "unlimited growth, off the film's composition, with solid TaC favoured", "425 to 450 °C": "no growth of Al3Ta, with solid TaC favoured", "475 °C": "unlimited growth, off the film's composition, with solid TaC favoured", "500 °C": "no growth of Al3Ta, with solid TaC favoured", "525 to 550 °C": "unlimited growth, off the film's composition, with solid TaC favoured", "575 to 650 °C": "unlimited growth, off the film's composition, with solid TaC favoured; the precursor by itself deposits more if its residues can form TaN"}, "rev-vdW-DF2, if a metal atom can join or leave the film with one halogen, as at a kink": {"50 °C": "no growth of Al3Ta, with solid AlN favoured", "75 to 150 °C": "no growth of Al3Ta, with solid TaC favoured", "175 °C": "no growth of Al3Ta, with solid AlN favoured", "200 to 325 °C": "no growth of Al3Ta, with solid TaC favoured", "350 °C": "no growth of Al3Ta, with solid TaC favoured; the precursor by itself deposits more if its residues can form TaN", "375 to 400 °C": "etching, with solid TaC favoured", "425 to 450 °C": "etching, with solid TaC favoured; a dose converts or removes nearly all of the main solid within reach, so the amounts may depend on that assumed depth", "475 to 500 °C": "etching, with solid C favoured; a dose converts or removes nearly all of the main solid within reach, so the amounts may depend on that assumed depth", "550 to 575 °C": "etching, with solid C favoured; a dose converts or removes nearly all of the main solid within reach, so the amounts may depend on that assumed depth", "600 to 650 °C": "etching, with solid C favoured; a dose converts or removes nearly all of the main solid within reach, so the amounts may depend on that assumed depth; the precursor by itself deposits more if its residues can form TaN"}}, "one_simulated_cycle": {"about": "Cycle 100 of rev-vdW-DF2's simulation at 400 °C, on each nm². Only the largest amounts are given.", "doses": [{"dose": "Ta((CH3)3CN)(N(CH3)2)3", "gases_given_off_less_taken_up": {"CH3NCH2(g)": 1.9, "HCl(g)": 0.99, "H2(g)": 0.75, "Ta((CH3)3CN)(N(CH3)2)3(g)": -0.64, "CH3C(CH2)CH3(g)": 0.57, "N2(g)": 0.093, "HCN(g)": 0.032}, "left_after_its_purge": {"N*": 3.0, "CCC*": 3.0, "Cl*": 1.8, "NH*": 0.22, "(CH3)3CN*": 0.051}, "change_in_solids": {"Ta(s)": 0.63}}, {"dose": "AlCl3", "gases_given_off_less_taken_up": {"AlCl3(g)": -0.82, "AlCl(g)": 0.59, "AlHCl2(g)": 0.27, "N2(g)": 0.12, "CH3C(CH2)CH3(g)": 0.052, "[AlCl3]2(g)": -0.019, "HCl(g)": 0.013}, "left_after_its_purge": {"Cl*": 3.2, "N*": 3.0, "CCC*": 3.0}, "change_in_solids": {}}, {"dose": "H2", "gases_given_off_less_taken_up": {"HCl(g)": 0.45, "H2(g)": -0.26, "N2(g)": 0.099, "CH3C(CH2)CH3(g)": 0.0062}, "left_after_its_purge": {"CCC*": 3.0, "N*": 2.8, "Cl*": 2.8, "NH*": 0.069}, "change_in_solids": {}}], "atoms_still_piling_up_in_each_cycle": {"C": 0.048}}, "simulated_window_up_to_400_°C": {"rev-vdW-DF2": "none", "r²SCAN+rVV10": "none", "optB88-vdW": "none", "RPBE": "none", "agreement": "No functional has one.", "rev-vdW-DF2, if every adsorbate crowds every other": "none", "rev-vdW-DF2, if a metal atom can join or leave the film with one halogen, as at a kink": "none", "self-limited growth, without the window's other conditions": {"rev-vdW-DF2": "400 °C", "r²SCAN+rVV10": "none", "optB88-vdW": "none", "RPBE": "none"}}}